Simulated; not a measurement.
{"formula": "V9O17", "space_group": "P-1", "property": "band gap and magnetic moments under pressure", "method": {"name": "r²SCAN+U (U = 1 eV on V), from cells of slightly less and more volume with the shape and atoms relaxed, at 0 K", "program": "dft", "known_error": "In our tests of r²SCAN on nine mostly stiff crystals without moments, the gap's dE/d ln V was on average 1.0 eV from the measured one and its dE/dP 7 meV per GPa, though a soft crystal's error per GPa can be many times that, and those tests say nothing of a magnet's slopes."}, "notes": ["The remaining notes are on the crystal's structure and ground state.", "In our tests on oxides, the gap in r²SCAN with a U missed measured ones by 0.5 eV on average, and was about as often too wide as too narrow.", "r²SCAN+U can choose the wrong magnetic order, or give one to a crystal that really has none."], "caution": "The crystal's structure or ground state is in some doubt; see the notes after the results.", "structure": {"cell": {"a": 5.438, "b": 6.946, "c": 14.538, "alpha": 95.64, "beta": 89.9, "gamma": 107.31}, "sites": [["V", "1a", 0, 0, 0], ["V", "1c", 0, 0.5, 0], ["V", "2i", 0.1487, 0.3924, 0.7755], ["V", "2i", 0.149, 0.8928, 0.7753], ["V", "2i", 0.2718, 0.9038, 0.3339], ["V", "2i", 0.2721, 0.4173, 0.3437], ["V", "2i", 0.302, 0.8059, 0.5467], ["V", "2i", 0.2913, 0.3028, 0.542], ["V", "2i", 0.4252, 0.7995, 0.1075], ["V", "2i", 0.4159, 0.3022, 0.1198], ["O", "2i", 0.0348, 0.816, 0.4579], ["O", "2i", 0.0607, 0.6374, 0.1263], ["O", "2i", 0.0434, 0.1066, 0.7262], ["O", "2i", 0.1057, 0.7582, 0.6384], ["O", "2i", 0.1227, 0.2927, 0.0357], ["O", "2i", 0.1348, 0.6185, 0.3071], ["O", "2i", 0.2077, 0.2719, 0.2198], ["O", "2i", 0.2201, 0.0294, 0.8981], ["O", "2i", 0.3017, 0.546, 0.4815], ["O", "2i", 0.2842, 0.6793, 0.8041], ["O", "2i", 0.2966, 0.0116, 0.0813], ["O", "2i", 0.3551, 0.1878, 0.4054], ["O", "2i", 0.3592, 0.6672, 0.9885], ["O", "2i", 0.3741, 0.4377, 0.6605], ["O", "2i", 0.4616, 0.1037, 0.5716], ["O", "2i", 0.456, 0.398, 0.846], ["O", "2i", 0.4788, 0.9468, 0.2444]], "relaxed_in": "r²SCAN+U (U = 1 eV on V)", "starting_structure": "a calculated one from the Materials Project"}, "values": {"gap_slope_with_pressure_meV_per_GPa": null, "gap_slope_with_log_volume_eV": null, "least_direct_gap_slope_with_log_volume_eV": null, "log_moment_slope_with_log_volume": 0.37, "hydrostatic_bulk_modulus_GPa": 213}, "ground_state": {"method": "r²SCAN+U", "program": "dft", "energy_above_hull_meV_per_atom": 3, "band_gap_eV": 0.06, "magnetic_order": "ferromagnetic", "kind_of_order_is_decided_in_this_method": false}, "notes_on_the_results": {"notes": ["With 1% less and more volume (steps of 0.01 in ln V), and the shape and atoms relaxed, in the same magnetic order, the pressure changes by +2.19 and −2.07 GPa, which is a bulk modulus of 213 GPa. Each 1% of volume changes a by 0.33%, b by 0.32% and c by 0.38%, and the angles too.", "The r²SCAN+U gap falls under 0.05 eV, which counts as none, when squeezed, so no slope is given. From the squeezed cell to the stretched one, the conduction bands begin 0.034, 0.058 and 0.084 eV above the top of the valence bands.", "The integral of the spin density's size, which is 0.51 μB per atom, changes by −0.37% when squeezed and by +0.37% when stretched, so d ln m/d ln V is 0.37. The net moment doesn't change.", "The remaining notes are on the crystal's structure and ground state.", "The magnetic order is undecided, since the lowest states are too close to rank with confidence."]}, "run_times": {"this_property": ["r²SCAN+U relaxation in a fixed cell, 9 runs (52 atoms, 192 k-points, spin-polarised): from 7.0 min (2 steps) to 24 min (7 steps) on 16 vCPUs (AMD EPYC), summing to 2.4 h.", "r²SCAN+U single point with band energies, 3 runs (52 atoms, 192 k-points, spin-polarised): from 5.9 min (bands at 250 k-points) to 7.0 min (bands at 251 k-points) on 16 vCPUs (AMD EPYC), summing to 19 min.", "Together these used 44 vCPU-hours."]}}